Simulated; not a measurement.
{"property": "how strain changes a point defect's energies", "host": "B20 CoSi", "formula": "CoSi", "defect": "Cd on a site of Co", "symbol": "Cd_Co", "method": "Plane-wave PAW DFT, in a supercell of 128 sites with 4×4×4 k-points, Methfessel–Paxton smearing of 0.2 eV and the defect's own symmetry, at 0 K and without vibrations, dispersion or spin–orbit coupling. It started on that site and was rattled and relaxed, and no other site was searched. PBEsol relaxed the atoms to 0.005 eV/Å without strain, and to 0.01 at each strain of the series. r²SCAN and RPBE each moved the atoms again, without strain. Each method has its own lattice and elastic constants, and its cutoff's middle is 390 eV in PBEsol, 570 eV in r²SCAN and 390 eV in RPBE. Each relaxed cell was searched for lower electronic states of that symmetry. A strained one starts from the unstrained structure and magnetic order, so another form may come lower under strain. Dipoles come from the stress less the perfect supercell's, averaged over the defect's own symmetry.", "known_error": "On about 4×4×4 k-points the main method (PBEsol, or RPBE in Fe, Co and Ni) missed 63 measured volumes of solutes and vacancies in elemental metals by just over 25% of their mean size on average, with every clear sign right, which narrowly fails a mark that was set beforehand. It was worst in iron and for both vacancies that were checked, whose contractions came out about twice the measured ones. No compound was checked. The series' departures from straight lines depend on the k-mesh, and are unsure.", "definitions": "Strain and stress are positive in tension. The conventional cell's a lies along x and its b in the plane of x and y, and tensors are listed as xx, yy, zz, yz, xz and xy. The elastic dipole is minus the formation energy's slope in the strain, with the atoms' chemical potentials fixed. The relaxation volume is that energy's slope in the pressure, where 1 Å³ is 6.24 meV/GPa. It's the crystal's change of volume at a fixed number of sites. An atom's listed neighbours are only its nearest, and may leave out bonds that are over about a tenth longer. Under biaxial strain the crystal is a film on the named plane with a free face, and under uniaxial stress a bar along the named direction with free sides, both by linear elasticity.", "notes": [], "host_crystal": {"space_group": "P2_13", "a_b_c_Å": {"PBEsol": [4.385, 4.385, 4.385], "r²SCAN": [4.382, 4.382, 4.382], "RPBE": [4.458, 4.458, 4.458]}, "volume_per_atom_Å3": {"PBEsol": 10.54, "r²SCAN": 10.52, "RPBE": 11.08}, "bulk_modulus_GPa": {"PBEsol": 241, "r²SCAN": 246, "RPBE": 208}, "elastic_constants_in_PBEsol_GPa": {"C11": 406, "C12": 159, "C44": 131}}, "structure_in_PBEsol": {"point_group_within_0.04_Å": "3", "in_words": "One Cd has 7 Si at 2.49 to 2.58 Å and 6 Co at 2.64 to 2.71 Å, and lies on a site of Co, which in the perfect crystal has 7 neighbours at a mean 2.35 Å.", "nearest_atoms_Å": ["Cd 0.00 0.00 0.00", "Si -1.44 -1.44 -1.44", "Si 0.05 0.88 -2.36", "Si 0.88 -2.36 0.05", "Si -2.36 0.05 0.88", "Si 2.40 0.02 0.94", "Si 0.02 0.94 2.40", "Si 0.94 2.40 0.02", "Co 2.14 0.90 -1.27", "Co 0.90 -1.27 2.14", "Co -1.27 2.14 0.90", "Co 0.85 -1.32 -2.21", "Co -2.21 0.85 -1.32", "Co -1.32 -2.21 0.85"]}, "Bader_charges_and_volumes_in_PBEsol": "Cd -0.04 e and 13.6 Å³; the perfect host's Co -0.54 e and 11.1 Å³; the perfect host's Si +0.54 e and 10.0 Å³", "elastic_dipole_eV": {"PBEsol": [17.5, 17.5, 17.5, 1.6, 1.6, 1.6], "r²SCAN": [18.6, 18.6, 18.6, 1.7, 1.7, 1.7], "RPBE": [16.5, 16.5, 16.5, 1.5, 1.5, 1.5]}, "relaxation_volume_Å3": {"PBEsol": 11.6, "r²SCAN": 12.1, "RPBE": 12.8}, "slopes_of_the_formation_energy": {"meV_per_%_of_biaxial_strain": {"(0 0 1)": {"PBEsol": -212, "r²SCAN": -230, "RPBE": -199}}, "meV_per_%_of_strain_under_uniaxial_stress": {"[1 0 0]": {"PBEsol": -76, "r²SCAN": -83, "RPBE": -71}}}, "agreement_of_the_methods": "Each of the defect's volumes and slopes has 3 methods. Of the 3 that aren't close to zero, they agree on every sign, and their range is a median 13% of the largest size.", "series_in_PBEsol": {"hydrostatic_pressure": {"volume_change_%": [-1.5, 0.0, 1.5], "pressure_GPa": [3.76, 0.0, -3.48], "defect": {"change_in_formation_energy_meV": [266, 0, -258], "mean_distance_from_Cd_to_its_7_nearest_Si_Å": [2.525, 2.54, 2.555]}}, "biaxial_strain_on_(0 0 1)": {"strain_%": [-2.0, -1.0, 0.0, 1.0, 2.0], "stress_GPa": [-9.63, -4.6, 0.0, 4.21, 8.05], "volume_change_per_unit_strain": 1.22, "defect": {"change_in_formation_energy_meV": [445, 218, 0, -207, -404], "mean_distance_from_Cd_to_its_7_nearest_Si_Å": [2.516, 2.528, 2.54, 2.553, 2.566]}}, "uniaxial_stress_along_[1 0 0]": {"strain_%": [-1.0, 0.0, 1.0], "stress_GPa": [-3.31, 0.0, 3.02], "volume_change_per_unit_strain": 0.44, "defect": {"change_in_formation_energy_meV": [78, 0, -75], "mean_distance_from_Cd_to_its_7_nearest_Si_Å": [2.536, 2.54, 2.545]}}}, "run_times": ["PBEsol relaxation, in the DFT code (128 atoms): 28 s on 32 vCPUs (AMD EPYC).", "PBEsol relaxation and search for lower states of the perfect supercell, in the DFT code (128 atoms): 75 s on 32 vCPUs (AMD EPYC).", "PBEsol relaxation and search for lower states, in the DFT code (128 atoms): 174 s on 32 vCPUs (AMD EPYC).", "PBEsol relaxations and searches for lower states under strain of the perfect supercell, in the DFT code, 3 runs (128 atoms): 165 to 366 s each on 32 vCPUs (AMD EPYC).", "PBEsol relaxations and searches for lower states under strain, in the DFT code, 3 runs (128 atoms): 1,583 to 2,587 s each on 32 vCPUs (Intel Xeon).", "r²SCAN relaxation and search for lower states of the perfect supercell, in the DFT code (128 atoms): 139 s on 32 vCPUs (AMD EPYC).", "r²SCAN relaxation and search for lower states, in the DFT code (128 atoms): 811 s on 32 vCPUs (Intel Xeon).", "RPBE relaxation and search for lower states of the perfect supercell, in the DFT code (128 atoms): 73 s on 32 vCPUs (AMD EPYC).", "RPBE relaxation and search for lower states, in the DFT code (128 atoms): 246 s on 32 vCPUs (Intel Xeon)."]}